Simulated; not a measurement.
{"formula": "Ba2YScS5", "space_group": "Cmc2_1", "property": "effective masses", "method": {"name": "r²SCAN+rVV10 without spin–orbit coupling or phonons, as the bare bands' conductivity masses, averaged over each edge's carriers at 300 K", "program": "The DFT code and BoltzTraP2 26.3.1", "known_error": "In our tests against HSE06 with spin–orbit coupling, r²SCAN's mean masses were 8% off for the electrons of 12 semiconductors and 13% off for the holes of nine, which were mostly too light."}, "notes": ["A carrier's mass is the harmonic mean over directions.", "The distance to the next band is the least at one k-point, among the states within 0.1 eV of the edge.", "Coordinates of k are in the reciprocal axes of the conventional cell.", "The remaining notes are on the crystal's structure and ground state.", "The gap in r²SCAN+rVV10 is typically 20 to 30% too narrow, by our tests."], "values": {"electron_mass_mₑ": 0.54, "electron_masses_by_direction_mₑ": {"along a": 0.36, "along c": 0.51, "along b": 1.2}, "electron_density_of_states_mass_mₑ": 0.59, "effective_density_of_conduction_states_at_300_K_per_cm3": 1.1e+19, "conduction_bottom_at": "zone-boundary point k = (0, 1, 0)", "distance_to_the_next_conduction_band_eV": 0.66, "hole_mass_mₑ": 0.89, "hole_masses_by_direction_mₑ": {"along b": 0.44, "along c": 1.9, "along a": 1.9}, "hole_density_of_states_mass_mₑ": 1.0, "effective_density_of_valence_states_at_300_K_per_cm3": 2.6e+19, "valence_top_at": "Γ", "distance_to_the_next_valence_band_eV": 0.06}, "structure": {"cell": {"a": 4.187, "b": 17.012, "c": 13.14}, "sites": [["Ba", "4a", 0, 0.1066, 0], ["Ba", "4a", 0, 0.1425, 0.3844], ["Y", "4a", 0, 0.2121, 0.673], ["Sc", "4a", 0, 0.4736, 0.2348], ["S", "4a", 0, 0.0517, 0.64], ["S", "4a", 0, 0.2832, 0.0375], ["S", "4a", 0, 0.3234, 0.3059], ["S", "4a", 0, 0.3726, 0.6905], ["S", "4a", 0, 0.4899, 0.9119]], "relaxed_in": "r²SCAN+rVV10", "starting_structure": "a calculated one from the Alexandria database"}, "ground_state": {"method": "r²SCAN+rVV10", "program": "dft", "energy_above_hull_meV_per_atom": 56, "magnetic_order": "none"}, "run_times": {"this_property": ["r²SCAN+rVV10 single point with band energies, 6 runs (18 atoms, 24 k-points): from 18 s (bands at 34 k-points) to 55 s (bands at 320 k-points) on 16 vCPUs (AMD EPYC), summing to 3.9 min.", "BoltzTraP2, band interpolation and Boltzmann transport (18 atoms, 5 bands, 402 irreducible k-points): 12 s on 4 vCPUs (AMD EPYC).", "Together these used 63 vCPU-minutes."]}}